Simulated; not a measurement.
{"formula": "C14H14N2O4", "space_group": "P-1", "property": "effective masses", "method": {"name": "r²SCAN+rVV10 without spin–orbit coupling or phonons, as the bare bands' conductivity masses, averaged over each edge's carriers at 300 K", "program": "The DFT code and BoltzTraP2 26.3.1"}, "notes": ["A carrier's mass is the harmonic mean over directions.", "The distance to the next band is the least at one k-point, among the states within 0.1 eV of the edge.", "A density-of-states mass gives the effective density of states at 300 K, and can lie under the conductivity mass where a band isn't parabolic.", "Values are capped at 50 mₑ. A heavier mass is only rough, and the interpolation's noise can make it far too light.", "Coordinates of k are in the reciprocal axes of the conventional cell.", "The remaining notes are on the crystal's structure and ground state.", "In a crystal of molecules, the gap in r²SCAN+rVV10 was typically 35 to 45% narrower than by G₀W₀ in our tests."], "caution": "Some of these results are doubtful; see the notes after them.", "values": {"electron_mass_mₑ": 5.4, "electron_masses_by_direction_mₑ": {"at 14° from b": 2.5, "at 15° from the normal to the bc plane": 7.2, "normal to the ab plane": "over 50"}, "electron_density_of_states_mass_mₑ": 5.8, "effective_density_of_conduction_states_at_300_K_per_cm3": 3.5e+20, "conduction_bottom_at": "zone-boundary point k = (0.5, 0.5, 0.5)", "distance_to_the_next_conduction_band_eV": 0.94, "hole_mass_mₑ": 18, "hole_masses_by_direction_mₑ": {"at 2° from [110]": 7.2, "at 9° from [1−10]": 47, "at 4° from the normal to the ab plane": "over 50"}, "hole_density_of_states_mass_mₑ": 15, "effective_density_of_valence_states_at_300_K_per_cm3": 1.5e+21, "valence_top_at": "near k = (−0.31, 0.33, 0.08)", "distance_to_the_next_valence_band_eV": 0.1}, "structure": {"cell": {"a": 5.29, "b": 5.918, "c": 9.878, "alpha": 87.99, "beta": 83.43, "gamma": 72.97}, "sites": [["C", "2i", 0.0667, 0.0966, 0.4889], ["C", "2i", 0.0802, 0.5336, 0.048], ["C", "2i", 0.1225, 0.4159, 0.1723], ["C", "2i", 0.1978, 0.7158, 0.0181], ["C", "2i", 0.221, 0.1188, 0.6043], ["C", "2i", 0.2804, 0.4791, 0.2577], ["C", "2i", 0.3486, 0.7695, 0.111], ["H", "2i", 0.0334, 0.2769, 0.2046], ["H", "2i", 0.0785, 0.7318, 0.5257], ["H", "2i", 0.178, 0.8145, 0.9236], ["H", "2i", 0.2048, 0.0644, 0.3957], ["H", "2i", 0.3211, 0.3899, 0.354], ["H", "2i", 0.4418, 0.9102, 0.0924], ["H", "2i", 0.4435, 0.2995, 0.6633], ["O", "2i", 0.2345, -0.0014, 0.7079], ["O", "2i", 0.3423, 0.2843, 0.5804], ["N", "2i", 0.3914, 0.6529, 0.2281]], "relaxed_in": "r²SCAN+rVV10", "starting_structure": "a measured one from the Crystallography Open Database"}, "ground_state": {"method": "r²SCAN+rVV10", "program": "dft", "energy_above_hull_meV_per_atom": 174, "magnetic_order": "none"}, "notes_on_the_results": {"notes": ["Electrons, whose edge lies at the zone-boundary point k = (0.5, 0.5, 0.5): 2.48 mₑ at 14° from b, 7.23 at 15° from the normal to the bc plane and 100 normal to the ab plane, with a harmonic mean of 5.45. Their density-of-states mass, with all bands and valleys, is 5.79 mₑ. At the edge's own wavevector, the next band lies 1.25 eV higher. Among the states within 0.1 eV of the edge, that vertical distance falls to about 0.94 eV.", "Holes, whose edge lies at a point near k = (−0.31, 0.33, 0.08): 7.23 mₑ at 2° from [110], 47.0 at 9° from [1−10] and 100 at 4° from the normal to the ab plane, with a harmonic mean of 17.7. Their density-of-states mass, with all bands and valleys, is 15.5 mₑ. At the edge's own wavevector, the next band lies 0.23 eV lower. Among the states within 0.1 eV of the edge, that vertical distance falls to about 0.10 eV.", "HSE06 puts the valence top at zone-boundary point k = (0.5, 0.5, 0), so the holes' masses may differ from these."], "on_the_method": {"known_error": "We have no test on crystals of molecules or on bands as narrow as its electrons' and holes', whose masses depend strongly on the functional, and whose real carriers often hop as small polarons."}}, "run_times": {"this_property": ["r²SCAN+rVV10 single point with band energies, 5 runs (34 atoms, 32 k-points): from 9 s to 18 s (both of those: bands at 320 k-points) on 16 vCPUs, summing to 65 s.", "BoltzTraP2, band interpolation and Boltzmann transport (34 atoms, 4 bands, 355 irreducible k-points): 3 s on 4 vCPUs (AMD EPYC).", "Together these used 18 vCPU-minutes."]}}